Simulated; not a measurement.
{"fragment": "CH3C(O)CHC(CH2)O", "formula": "C5H6O2", "face": "IrAl(110)", "about": "Part of a network of reactions for the thermal atomic layer deposition of IrAl on itself. The slab was cut from the crystal at rev-vdW-DF2's lattice (a = 3.006 Å), and is 6.5 Å thick, with its lowest 50% of atoms held and Al and Ir outermost. In rev-vdW-DF2 it had the lowest surface energy, by only 1 to 3%, of 8 endings of 5 low-index faces that aren't polar, each in its smallest cell, at chemical potentials midway between those of the film's equilibria with its two neighbouring solids. In rev-vdW-DF2's tests of this slab with Cl, CO and an adatom, a finer k-mesh than the energies' moved an energy of adsorption by up to 0.04 eV (2.2%), a wider cell (where the site was the same) by 0.02 eV (1.0%), and more held layers by 0.08 eV (4.1%), where the percentages are of those energies' mean size.", "method": "Plane-wave PAW DFT. rev-vdW-DF2 made the structures and vibrations, from starts that learned potentials proposed, and r²SCAN+rVV10, optB88-vdW and RPBE are single points on those structures. optB88-vdW is close kin to rev-vdW-DF2, so their agreement shows little, and RPBE has no dispersion, so it binds large fragments too weakly. A star marks what is adsorbed. Each fragment is alone in its cell on a clean face, where a film that grows is crowded and rough. Energies are electronic, with no zero-point energy unless they say so. The slab is Al32Ir32, with its lowest 32 atoms held, in a cell of 1.02 nm² by 25 Å, with a dipole correction. Its k-mesh is 2×2 shifted for structures and 3×3 for energies, which are extrapolated from a Gaussian smearing of 0.2 eV. Each energy had a search for lower electronic states. rev-vdW-DF2's also tested for a magnet, and the other methods have spin only where it found one. Free molecules and solids were relaxed in rev-vdW-DF2 too, in cells and meshes of their own, and each method has one cutoff for them and the slab. Atoms count as bonded within 1.22 times the sum of their covalent radii plus 0.1 Å, and hollows of different stacking aren't told apart. Wavenumbers are with the slab held still, so by the reduced mass the stretch of a bond to one of its atoms is too low, by up to about half where that atom is much the lighter.", "search": "The learned potential PET-MAD relaxed 112 starts, which were made by docking it at random sites. It then tried 96 changes to the lowest. Another learned potential relaxed 144 more starts. DFT relaxed 4 of the proposed structures.", "known_errors": ["Against 9 binding energies of H, O and small molecules on Ru, Rh and Ir, derived from measurements, the mean absolute error was 0.33 eV (29% of the mean size) in rev-vdW-DF2, 0.49 (43%) in r²SCAN+rVV10, 0.33 (29%) in optB88-vdW and 0.29 (25%) in RPBE. In rev-vdW-DF2, all of them were too strong. RPBE's error is mostly that of NH₃ and two alkanes, which it binds too weakly or not at all. In rev-vdW-DF2, 7 differences between them of over 0.2 eV (0.61 on average) were 25% off, and 100% had the right sign. So rev-vdW-DF2 missed our pass mark (0.2 eV and 25%, with differences under 50% off and 85% right in sign). Trends between faces are barely tested. No measured case had a halogen, a precursor or a large ligand, or was on Mo or a compound.", "A random 75 early fragments were searched again, about three times as hard and from another seed. In rev-vdW-DF2 that found a state over 0.1 eV lower (3% of a mean formation energy) in 6 of them, by at most 0.8 eV. The larger ones among them had had about 50 to 65 starts on PET-MAD, where later ones have 112."], "formation_energy_eV": {"reaction": "5 CH4(g) + 2 H2O(g) → CH3C(O)CHC(CH2)O* + 9 H2(g)", "rev-vdW-DF2": 4.11, "r²SCAN+rVV10": 4.63, "optB88-vdW": 3.94, "RPBE": 6.44, "range": "2.50 eV, 52% of their mean size (0.69 eV without RPBE)", "signs": "agree"}, "in_rev-vdW-DF2": {"bonded": "C to 1 Ir (×2); C to 1 Al; O to 1 Al (×2)", "bonds_to_the_slab_Å": {"C1–Ir(s)": [2.23], "C4–Al(s)": [2.45], "O5–Al(s)": [1.84], "C6–Ir(s)": [2.25], "O13–Al(s)": [1.88]}, "own_bonds_Å": {"C1–C4": 1.43, "C4–O5": 1.33, "C4–C6": 1.48, "C6–C8": 1.43, "C8–C9": 1.5, "C8–O13": 1.3}, "bader_charge_e": -1.25, "bader_charges_e": {"C1": -0.11, "C4": 0.62, "O5": -1.31, "C6": -0.1, "C8": 0.71, "C9": -0.0, "O13": -1.3}, "work_function_eV": {"clean": 5.22, "with_it": 4.58}, "d_band_centre_of_the_bonded_atoms_when_clean_eV": -1.69, "largest_move_of_a_slab_atom_Å": 0.26, "poses_and_their_eV_above_it_on_the_structures_mesh": [["C to 1 Ir (×2); C to 1 Al; O to 1 Al (×2)", 0.0], ["C to 1 Ir (×2); C to 1 Al; O to 1 Al (×2)", 0.17], ["C to 1 Ir (×2); C to 1 Al; O to 1 Al (×2)", 0.4]], "structure_Å": "C1 0.00 0.00 2.11; H2 -0.82 0.59 2.52; H3 0.99 0.29 2.46; C4 -0.19 -1.41 2.02; O5 0.87 -2.22 1.98; C6 -1.49 -2.12 2.07; H7 -1.38 -3.11 2.53; C8 -2.73 -1.47 2.36; C9 -3.78 -2.17 3.16; H10 -3.63 -3.25 3.19; H11 -4.79 -1.93 2.77; H12 -3.74 -1.77 4.18; O13 -2.95 -0.23 2.05; Ir(s) -0.10 0.07 -0.12; Al(s) 0.95 -2.56 0.18; Ir(s) -1.80 -2.44 -0.14; Al(s) -2.73 0.13 0.22"}, "run_times": ["a search for a fragment's poses with the learned potential PET-MAD (77 atoms): 572 s on 16 vCPUs (Intel Xeon).", "relaxations with a learned potential, and not DFT (77 atoms): 23 s on one shared H100.", "rev-vdW-DF2 relaxation of a slab, 5 runs (64 to 77 atoms): 18 to 857 s each on 16 vCPUs (AMD EPYC, Intel Xeon).", "rev-vdW-DF2 single point on a slab, with a search for lower electronic states, 3 runs (64 to 77 atoms): 13 to 284 s each on 16 vCPUs (AMD EPYC).", "r²SCAN+rVV10 single point on a slab, with a search for lower electronic states, 2 runs (64 to 77 atoms): 79 to 154 s each on 16 vCPUs (AMD EPYC, Intel Xeon).", "optB88-vdW single point on a slab, with a search for lower electronic states, 2 runs (64 to 77 atoms): 30 to 111 s each on 16 vCPUs (AMD EPYC, Intel Xeon).", "RPBE single point on a slab, with a search for lower electronic states, 2 runs (64 to 77 atoms): 19 to 25 s each on 16 vCPUs (AMD EPYC).", "rev-vdW-DF2 force constants of an adsorbate by finite differences in the DFT code, 3 runs (77 atoms): 317 to 642 s each on 16 vCPUs (AMD EPYC, Intel Xeon)."]}